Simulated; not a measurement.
{"formula": "CsNpO4", "space_group": "P4/mmm", "property": "refractive index and optical absorption", "method": {"name": "r²SCAN by independent particles, moved to HSE06's gap, without excitons, local fields, phonons or spin–orbit coupling", "program": "dft", "known_error": "In our tests on 54 crystals with direct gaps over 1.2 eV, it missed the refractive index measured below the gap by 3% on average, while Abbe numbers were about a quarter too high, and absorption near the edge was often only half the measured."}, "notes": ["The onsets share the error of HSE06's gap. In our three tests on gaps that end in an empty f level, HSE06 without spin–orbit coupling lay 0 to 1.1 eV above the measured optical gap.", "The remaining notes are on the crystal's structure and ground state.", "Where empty 5f levels set the gap, that in r²SCAN can be far narrower than a hybrid functional's, and we haven't tested it against measurement.", "With spin–orbit coupling a gap in r²SCAN is usually too narrow, so it needn't be nearer the real one than the gap without."], "caution": "Some of these results are doubtful; see the notes after them.", "values": {"refractive_index_at_long_wavelengths": 2.12, "electronic_permittivity": 4.5, "refractive_index_at_589_nm": 2.27, "refractive_index_at_589_nm_by_polarisation": {"across c": 2.37, "along c": 2.05}, "birefringence_at_long_wavelengths": 0.176, "birefringence_at_589_nm": 0.316, "abbe_number": null, "onset_of_direct_absorption_at_1_per_μm_eV": 3.13, "onset_above_band_gap_eV": 0.66, "onset_of_direct_absorption_at_10_per_μm_eV": 3.17, "direct_absorption_at_589_nm_per_μm": 0, "efficiency_of_an_ideal_solar_cell_0.5_μm_thick_by_direct_absorption_percent": 2.5}, "structure": {"cell": {"a": 4.209, "c": 6.45}, "sites": [["Cs", "1a", 0, 0, 0], ["Np", "1d", 0.5, 0.5, 0.5], ["O", "2e", 0, 0.5, 0.5], ["O", "2h", 0.5, 0.5, 0.217]], "relaxed_in": "r²SCAN", "starting_structure": "a calculated one from the Alexandria database"}, "ground_state": {"method": "r²SCAN", "program": "dft", "energy_above_hull_meV_per_atom": 26, "magnetic_order": "none"}, "notes_on_the_results": {"notes": ["Every transition is moved up by 1.46 eV, which makes the least direct gap 2.57 eV, as in HSE06. The band gap in HSE06 is 2.47 eV, and without phonons nothing is absorbed between the two.", "The transition across r²SCAN's least direct gap, at Γ, is forbidden or nearly so: its Kane energy 2|p|²/m is under 0.01 eV. No transition at that point up to 3.0 eV higher has a mean Kane energy of 1 eV.", "Direct absorption that is under 1 per μm, but can still matter in a thick piece, begins at the least direct gap of 2.57 eV.", "Some polarisation reaches 1 per μm at 3.13 eV, and at 3.57 eV all of them do, a spread of 0.44 eV. By axis, it is first reached at 3.13 eV across c and 3.57 eV along c.", "Up to 10 eV, the mean ε₂, smoothed by 0.1 eV, has 7 peaks, of which the lowest in energy and the most prominent are 5.6 at 3.4 eV, 3.2 at 5.0 eV, 4.7 at 6.0 eV and 4.2 at 8.3 eV.", "The mean index rises by 0.1577 from 656 to 486 nm, for an Abbe number of 8.1, which doesn't count, since the crystal absorbs at or near those wavelengths.", "Sunlight (AM1.5G) offers 6.5 mA/cm² above the band gap of 2.47 eV, of which a film 500 nm thick on a mirror, with no reflection at its front, absorbs 1.3 by direct transitions. With only the radiative loss of a perfect absorber with that gap, a film's efficiency would be 2.5%. That is as uncertain as the absorption near the edge.", "The shift exceeds the gap that it corrects, so the strength of the absorption near the edge is uncertain. With an empty 5f shell, the real absorption can begin far under HSE06's gap. UO₃'s begins about 1 eV under it (Wei et al., Chem. Sci. 16, 6744, 2025), and uranyl salts absorb from 2.5 eV (Skrodzki et al., Sci. Rep. 8, 11629, 2018), though our HSE06 gives UO₂F₂ a gap of 5.0 eV. If p, d or f levels of Np form a band edge, spin–orbit coupling mixes them, which can brighten a weak or forbidden transition, though not one that parity forbids, and can shrink the spread between polarisations. r²SCAN misplaces the f levels of Np, so the transitions from or to them are unreliable.", "Spin–orbit coupling, which is left out, narrows the least direct gap by 0.40 eV, and may move the onsets by as much. A solar cell's efficiency could be far from this one.", "The remaining notes are on the crystal's structure and ground state.", "The crystal lies 26 meV per atom above another structure of this formula, one built by analogy with a form of BaNpO₄, in space group P2_1/c."]}, "run_times": {"this_property": ["HSE06 single point with band energies (6 atoms, 245 k-points, bands at 5 k-points): 58 s on 16 vCPUs (AMD EPYC).", "r²SCAN single point with independent-particle optics, 2 runs (6 atoms, 150 k-points): 12 s (1 k-point for the optics, 22 empty bands) and 1.7 min (35 empty bands, k·p interpolation between the k-points) on 4 vCPUs (Intel Xeon).", "Together these used 23 vCPU-minutes."]}}